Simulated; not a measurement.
{"formula": "Ca2Au9Bi", "space_group": "R-3m", "property": "relaxed structure and formation energy", "method": {"name": "r²SCAN", "program": "dft", "known_error": "On alloys and other crystals with few anions or none in our tests, it missed measured formation enthalpies by 0.05 eV per atom and volumes by 1.5% on average. Its competing phases and elements may have used any of our builds. Put on one zero, their energies agreed within 0.13 meV per atom in nine of ten, but about one magnetic run in fifty ended in another state."}, "notes": ["A learned potential took the relaxation's first steps, and DFT finished it. No distortion of lower symmetry was looked for, except any that an order of spins or orbitals brings, so the crystal may be unstable against one.", "The values with spin–orbit coupling rest on a further run, with no atom moved. All the others leave it out.", "The hull is built from a list of measured and predicted phases of these elements, in the same method. Most of those were relaxed by a learned potential and then loosely by DFT, which in a few left the potential's cell as it was.", "In our tests the cohesive energies of 22 transition metals missed by 0.4 eV per atom on average, and a compound carries its elements' errors in proportion.", "Without spin–orbit coupling, which lowers free atoms of Tl, Pb, Bi and Po, the cohesive energy is too high.", "The states at the Fermi level are averaged over about 0.1 eV.", "A label such as Au1 counts that element's sites, in the structure's order.", "The formation energy is relative to fcc Ca, fcc Au and rhombohedral Bi.", "Our list of phases has no other structure of this formula, so none was compared."], "values": {"formation_energy_eV_per_atom": -0.384, "energy_above_hull_meV_per_atom": 55, "cohesive_energy_eV_per_atom": 3.49, "band_gap_eV": 0.0, "states_at_fermi_level_per_eV_per_atom": 0.25, "unenhanced_sommerfeld_coefficient_mJ_per_K2_per_mol_of_atoms": 0.6, "density_g_per_cm3": 13.66, "volume_Å3_per_atom": 20.89, "magnetic_order": "none", "formation_energy_with_spin_orbit_eV_per_atom": -0.388, "band_gap_with_spin_orbit_eV": 0.0, "states_at_fermi_level_with_spin_orbit_per_eV_per_atom": 0.27, "dimensions_of_bonding": 3, "is_polar": false, "nearest_neighbours_Å": {"Au–Au": 2.76, "Ca–Au": 3.13, "Au–Bi": 3.26}, "neighbours": {"Ca": "12 Au (6 at 3.13, 3 at 3.37 and 3 at 3.46 Å), 1 Bi at 3.67 Å and 3 Ca at 3.69 Å", "Au1": "6 Au at 2.76 Å and 6 Ca at 3.37 Å [icosahedron]", "Au2": "9 Au (3 at 2.82, 3 at 2.87 and 3 at 3.26 Å) and 3 Bi at 3.26 Å", "Au3": "7 Au at 2.76 to 2.87 Å, 3 Ca (2 at 3.13 and 1 at 3.46 Å) and 2 Bi at 3.66 Å [distorted icosahedron]", "Bi": "18 Au (6 at 3.26 and 12 at 3.66 Å) and 2 Ca at 3.67 Å"}, "lowest_mixture_of_other_formulas": [{"formula": "CaAu6", "space_group": "C2/c", "share_of_atoms": 0.817, "formation_energy_eV_per_atom": -0.388, "structure_is_from": "OQMD"}, {"formula": "CaAuBi", "space_group": "F-43m", "share_of_atoms": 0.15, "formation_energy_eV_per_atom": -0.813, "structure_is_from": "the Materials Project"}, {"formula": "Bi", "share_of_atoms": 0.033}], "energy_above_that_mixture_meV_per_atom": 55}, "structure": {"cell": {"a": 5.651, "c": 27.186}, "sites": [["Ca", "6c", 0, 0, 0.365], ["Au", "3a", 0, 0, 0], ["Au", "6c", 0, 0, 0.1669], ["Au", "18h", 0.1638, 0.8362, 0.7476], ["Bi", "3b", 0, 0, 0.5]], "relaxed_in": "r²SCAN", "before_relaxation": {"source": "a calculated one from the Alexandria database", "space_group": "R-3m", "cell": {"a": 5.669, "c": 27.769}, "sites": [["Ca", "6c", 0, 0, 0.3642], ["Au", "3a", 0, 0, 0], ["Au", "6c", 0, 0, 0.167], ["Au", "18h", 0.1641, 0.8359, 0.7476], ["Bi", "3b", 0, 0, 0.5]]}}, "notes_on_the_results": {"notes": ["No lower state came from starting with parallel spins."]}, "run_times": {"relaxation_and_ground_state": ["The learned potential PET-MAD, first guess at the structure, which DFT may not use (12 atoms): 12 s on 4 vCPUs (AMD EPYC).", "r²SCAN single point, 5 runs (12 atoms): from 12 s (32 k-points, spin-polarised) to 27 s (392 k-points) on 4 vCPUs (Intel Xeon), summing to 1.7 min.", "r²SCAN relaxation (12 atoms, 196 k-points, 5 steps): 11 s on 16 vCPUs (AMD EPYC).", "r²SCAN single point with band energies (12 atoms, 196 k-points, bands at 98 k-points): 12 s on 16 vCPUs (AMD EPYC).", "r²SCAN single point with density of states (12 atoms, 108 k-points, 864-point k-mesh for the density of states): 12 s on 16 vCPUs (AMD EPYC).", "r²SCAN+SOC single point with density of states (12 atoms, 108 k-points, 864-point k-mesh for the density of states): 40 s on 16 vCPUs (AMD EPYC).", "Together these used 28 vCPU-minutes."]}}